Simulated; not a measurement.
{"formula": "MgScAlS4", "space_group": "Imma", "property": "elastic stiffness", "method": {"name": "r²SCAN, from the stresses under strains of about 1% with the atoms relaxed, at 0 K", "program": "dft", "known_error": "In our tests of r²SCAN on semiconductors and insulators without moments, the bulk modulus was typically 6% from the measured one (167 crystals), and the shear modulus 4%, mostly too high (57)."}, "notes": ["The constants are the independent ones, in Voigt's notation, with x along a and y in the plane of a and b.", "The first three moduli are a polycrystal's, as Hill's means of Reuss's and Voigt's bounds, and they give the sound speeds and the Debye temperature. The hydrostatic bulk modulus is a single crystal's, in the limit of zero pressure. The minimum conductivity is Cahill's estimate of what vibrations alone would carry in the same solid fully disordered, at high temperature, and isn't the crystal's.", "An elastically stable crystal can still have unstable vibrations.", "The remaining notes are on the crystal's structure and ground state.", "The gap in r²SCAN is typically 20 to 30% too narrow, by our tests."], "structure": {"cell": {"a": 7.319, "b": 7.353, "c": 10.398}, "sites": [["Mg", "4c", 0.25, 0.25, 0.25], ["Sc", "4a", 0, 0, 0], ["Al", "4e", 0, 0.25, 0.6321], ["S", "8h", 0, 0.0058, 0.2465], ["S", "8i", 0.2475, 0.25, 0.0002]], "relaxed_in": "r²SCAN", "starting_structure": "a calculated one from the Alexandria database"}, "values": {"bulk_modulus_GPa": 85.2, "shear_modulus_GPa": 41.8, "young_modulus_GPa": 108, "poisson_ratio": 0.29, "elastically_stable": true, "elastic_constants_GPa": {"C11": 146, "C12": 44.9, "C13": 66.0, "C22": 149, "C23": 62.5, "C33": 125, "C44": 50.0, "C55": 50.7, "C66": 31.7}, "density_g_per_cm3": 2.66, "hydrostatic_bulk_modulus_GPa": 85.2, "bulk_modulus_bounds_GPa": [85.2, 85.2], "shear_modulus_bounds_GPa": [40.6, 42.9], "universal_anisotropy_index": 0.29, "bulk_over_shear_modulus": 2.04, "young_moduli_along_x_y_z_GPa": [110, 117, 82.1], "linear_compressibilities_along_x_y_z_per_TPa": [3.85, 3.84, 4.04], "longitudinal_sound_speed_km_per_s": 7.27, "transverse_sound_speed_km_per_s": 3.96, "mean_sound_speed_km_per_s": 4.42, "debye_temperature_K": 485, "minimum_lattice_thermal_conductivity_W_per_m_K": 1.1}, "ground_state": {"method": "r²SCAN", "program": "dft", "energy_above_hull_meV_per_atom": 30, "magnetic_order": "none"}, "run_times": {"this_property": ["r²SCAN relaxation in a fixed cell for the elastic constants, 7 runs (14 atoms, 4×4×4 k-mesh): from 7 s (2 steps) to 11 s (4 steps) on 16 vCPUs (AMD EPYC), summing to 71 s."]}}